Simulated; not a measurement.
{"formula": "SrTiO3", "space_group": "I4/mcm", "property": "infrared spectrum", "method": {"name": "r²SCAN, from the harmonic vibrations at Γ and the Born charges", "program": "dft", "known_error": "In our tests of r²SCAN on 200 measured infrared and Raman lines of 41 crystals, half of the frequencies were within 1.6% and nine in ten within 7%, soft ones worst, but no intensity was compared with a measurement."}, "notes": ["Only a few kinds of bond are examined in naming a mode's motion, so it may also stretch others.", "The lines are at their harmonic, transverse frequencies, and a negative one is imaginary. Stability away from Γ wasn't calculated. Intensities are areas, averaged over directions and for a mole of the formula as it's written. A relative one has the largest as 100, and is null where symmetry forbids the line. Brackets give the direction of the field that is absorbed. Only the main shares of the kinetic energy are given.", "The remaining notes are on the crystal's structure and ground state.", "The gap in r²SCAN is typically 20 to 30% too narrow, by our tests."], "caution": "Some of these results are doubtful; see the notes after them.", "values": {"infrared_active_lines": 8, "strongest_line_cm-1": null, "as_calculated_for_the_unstable_structure": {"strongest_line_cm-1": null, "its_intensity_km_per_mol": null, "total_intensity_km_per_mol": 10621, "highest_polar_longitudinal_frequency_cm-1": 767, "lines": [{"frequency_cm-1": -88, "symmetry": "Eu (⊥ c)", "relative_intensity": 100, "raman_active": false, "kinetic_energy": "O 65%, Ti 32%", "motion": "stretches Ti–O"}, {"frequency_cm-1": -87, "symmetry": "A2u (∥ c)", "relative_intensity": 51, "raman_active": false, "kinetic_energy": "O 63%, Ti 34%", "motion": "stretches Ti–O"}, {"frequency_cm-1": 26, "symmetry": "Eg", "relative_intensity": null, "raman_active": true, "kinetic_energy": "O 100%"}, {"frequency_cm-1": 88, "symmetry": "A1g", "relative_intensity": null, "raman_active": true, "kinetic_energy": "O 100%"}, {"frequency_cm-1": 139, "symmetry": "Eg", "relative_intensity": null, "raman_active": true, "kinetic_energy": "Sr 99%"}, {"frequency_cm-1": 142, "symmetry": "B2g", "relative_intensity": null, "raman_active": true, "kinetic_energy": "Sr 100%"}, {"frequency_cm-1": 163, "symmetry": "Eu (⊥ c)", "relative_intensity": 0, "raman_active": false, "kinetic_energy": "Sr 49%, Ti 42%"}, {"frequency_cm-1": 167, "symmetry": "A2u (∥ c)", "relative_intensity": 0, "raman_active": false, "kinetic_energy": "Sr 50%, Ti 39%"}, {"frequency_cm-1": 256, "symmetry": "Eu (⊥ c)", "relative_intensity": 0, "raman_active": false, "kinetic_energy": "O 100%"}, {"frequency_cm-1": 261, "symmetry": "B1u", "relative_intensity": null, "raman_active": false, "kinetic_energy": "O 100%"}, {"frequency_cm-1": 432, "symmetry": "A1u", "relative_intensity": null, "raman_active": false, "kinetic_energy": "Ti 100%"}, {"frequency_cm-1": 433, "symmetry": "Eu (⊥ c)", "relative_intensity": 0, "raman_active": false, "kinetic_energy": "Ti 100%"}, {"frequency_cm-1": 444, "symmetry": "B2g", "relative_intensity": null, "raman_active": true, "kinetic_energy": "O 100%"}, {"frequency_cm-1": 445, "symmetry": "Eg", "relative_intensity": null, "raman_active": true, "kinetic_energy": "O 100%"}, {"frequency_cm-1": 470, "symmetry": "A2g", "relative_intensity": null, "raman_active": false, "kinetic_energy": "O 100%", "motion": "stretches Ti–O"}, {"frequency_cm-1": 474, "symmetry": "B1g", "relative_intensity": null, "raman_active": true, "kinetic_energy": "O 100%", "motion": "stretches Ti–O"}, {"frequency_cm-1": 531, "symmetry": "Eu (⊥ c)", "relative_intensity": 15, "raman_active": false, "kinetic_energy": "O 100%", "motion": "stretches Ti–O"}, {"frequency_cm-1": 533, "symmetry": "A2u (∥ c)", "relative_intensity": 7, "raman_active": false, "kinetic_energy": "O 100%", "motion": "stretches Ti–O"}, {"frequency_cm-1": 835, "symmetry": "A2g", "relative_intensity": null, "raman_active": false, "kinetic_energy": "O 100%", "motion": "stretches Ti–O"}]}}, "structure": {"cell": {"a": 5.518, "c": 7.827}, "sites": [["Sr", "4b", 0, 0.5, 0.25], ["Ti", "4c", 0, 0, 0], ["O", "4a", 0, 0, 0.25], ["O", "8h", 0.2333, 0.7333, 0]], "relaxed_in": "r²SCAN", "starting_structure": "a calculated one from the Open Quantum Materials Database"}, "measured": ["The measured highest infrared-active phonon that isn't an LO mode is 546 cm⁻¹, at room temperature, by infrared reflectivity, on a bulk crystal, for the crystal whose published structure has space group Pm-3m (Xu et al., Nature Communications, 2024).", "A measured frequency includes anharmonicity, which a harmonic one leaves out, and a mode that the measurement doesn't see can lie higher."], "ground_state": {"method": "r²SCAN", "program": "dft", "energy_above_hull_meV_per_atom": 0, "magnetic_order": "none"}, "notes_on_the_results": {"notes": ["By symmetry, the optical modes are A1g + B1g + 2B2g + 3Eg, seen in Raman spectra alone; 3A2u + 5Eu, seen in infrared spectra alone; and A1u + 2A2g + B1u, seen in neither.", "The mode at 88i cm⁻¹ would give the strongest line if its frequency were real. No line or strength counts as a value, since the structure is unstable.", "The Born charges, as means over directions and each element's atoms, are 2.51 for Sr, 7.13 for Ti and −3.21 for O. A line's dipole needn't follow from the mean Born charges, since their principal values run from −5.66 to −1.98 for O.", "An imaginary frequency means that in r²SCAN the crystal would distort along that vibration. Moving the atoms along the vibration at 88i cm⁻¹ would lower the space group to Ima2 or Fmm2, or further, depending on how its components are combined.", "The remaining notes are on the crystal's structure and ground state.", "The crystal's relaxation began in space group Cmcm with 20 atoms in the primitive cell, and ended within 0.03 Å of the higher symmetry of space group I4/mcm."]}, "run_times": {"this_property": ["r²SCAN DFPT Γ-point phonons, permittivity and Born charges with their ground state (10 atoms, 5×5×5 k-mesh, further k-points of its own for the field's response): 17 s on 16 vCPUs (AMD EPYC)."]}}